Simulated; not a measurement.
{"formula": "V2Cl3F", "space_group": "C2/m", "property": "electric field gradients and quadrupole couplings", "method": {"name": "r²SCAN+U+rVV10 (U = 1 eV on V)", "program": "dft", "known_error": "In our tests on 74 crystals, none a known magnet or with a U, 83 quadrupole couplings lay typically 10% from the measured ones, but small ones can be far off, and in four salts with nearly degenerate d orbitals Fe's Mössbauer splittings were mostly 1.6 to 3 times too large."}, "notes": ["The gradients are for atoms at rest. Vzz is the tensor's principal value of largest size. A coupling is the size of eQVzz/h, for the isotope's tabulated quadrupole moment Q (Stone, IAEA, INDC(NDS)-0833, 2021). A site's number counts its element's sites in the structure's order.", "The gradients are those of the magnetic state, whose order, uneven filling of the orbitals or slight distortion can give a site a gradient or an asymmetry that the structure's symmetry forbids. Where it makes a site's atoms differ, the largest is given. An NQR line leaves out the hyperfine field of that order, which would split it.", "The remaining notes are on the crystal's structure and ground state.", "A non-collinear magnetic order, of which none was calculated, may be lower.", "In our tests on five chlorides and bromides, the gap in r²SCAN with a U was up to 1.5 eV too narrow. We have tested no fluoride, whose gap may be several eV too narrow.", "r²SCAN+U+rVV10 can choose the wrong magnetic order, or give one to a crystal that really has none."], "values": {"sites": {"V1": {"Vzz_1e21_V_per_m2": 0.76, "asymmetry": 0.62, "isotope": "51V", "quadrupole_coupling_size_MHz": 0.957, "highest_NQR_line_MHz": 0.197}, "V2": {"Vzz_1e21_V_per_m2": -0.29, "asymmetry": 0.57, "isotope": "51V", "quadrupole_coupling_size_MHz": 0.363, "highest_NQR_line_MHz": 0.075}, "Cl1": {"Vzz_1e21_V_per_m2": -0.55, "asymmetry": 0.32, "Vzz_axis": "at 52° to its shortest bond (to V)", "isotope": "35Cl", "quadrupole_coupling_size_MHz": 1.09, "highest_NQR_line_MHz": 0.554}, "Cl2": {"Vzz_1e21_V_per_m2": -0.53, "asymmetry": 0.05, "Vzz_axis": "at 46° to its shortest bond (to V)", "isotope": "35Cl", "quadrupole_coupling_size_MHz": 1.04, "highest_NQR_line_MHz": 0.519}, "Cl3": {"Vzz_1e21_V_per_m2": -0.95, "asymmetry": 0.26, "Vzz_axis": "at 65° to its shortest bond (to V)", "isotope": "35Cl", "quadrupole_coupling_size_MHz": 1.88, "highest_NQR_line_MHz": 0.952}, "F": {"Vzz_1e21_V_per_m2": -5.54, "asymmetry": 0.34}}}, "structure": {"cell": {"a": 15.63, "b": 3.519, "c": 11.586, "beta": 127.32}, "sites": [["V", "4i", 0.2303, 0, 0.1116], ["V", "4i", 0.2685, 0, 0.6419], ["Cl", "4i", 0.1097, 0, 0.1838], ["Cl", "4i", 0.3594, 0, 0.524], ["Cl", "4i", 0.3714, 0, 0.0776], ["F", "4i", 0.2043, 0, 0.7553]], "relaxed_in": "r²SCAN+U+rVV10 (U = 1 eV on V)", "starting_structure": "a calculated one from the Alexandria database"}, "ground_state": {"method": "r²SCAN+U+rVV10", "program": "dft", "energy_above_hull_meV_per_atom": 52, "magnetic_order": "antiferromagnetic"}, "notes_on_the_results": {"notes": ["By Löwdin's projections, Cl1's p orbital along the axis of Vzz holds 1.84 electrons, and the two across it 1.83 each on average; Cl2's p orbital along the axis of Vzz holds 1.84 electrons, and the two across it 1.83 each on average; Cl3's p orbital along the axis of Vzz holds 1.85 electrons, and the two across it 1.83 each on average. These counts move charge from anions to cations, so they compare only between sites with like neighbours, and to about 0.03 electron. In our tests an imbalance of under 0.2 electron followed the gradient poorly."]}, "run_times": {"this_property": ["r²SCAN+U+rVV10 single point with electric field gradients (12 atoms, 192 k-points, spin-polarised): 40 s on 16 vCPUs (AMD EPYC).", "r²SCAN+U+rVV10 single point (12 atoms, 192 k-points, spin-polarised): 55 s on 16 vCPUs (Intel Xeon).", "Together these used 25 vCPU-minutes."]}}